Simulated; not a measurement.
{"formula": "LaTiO3", "space_group": "Pnma", "property": "dielectric response", "method": {"name": "PBEsol+U (U = 4 eV on Ti) perturbation theory, at 0 K, in its magnetic order", "program": "dft", "known_error": "In our tests of PBEsol on magnetic insulators, nearly all with a U, the electronic permittivity was typically 17% above the measured one (17 crystals, whose mean errors ran from 5 to 40%), and the static one typically 15% off, mostly too high, and at worst by about 43% (19, many measured at room temperature)."}, "notes": ["The indices and the reflectance, at normal incidence, hold well below the gap and above the vibrations, and the polarisability is by Clausius and Mossotti's relation. A single permittivity is a mean over directions, and the single index and the reflectance follow from the mean electronic permittivity. The principal indices are listed lowest first, and the birefringence is their spread.", "Tensors have x along a and y in the plane of a and b, and a Born tensor is that of the atom at its site's listed position, with a row for each direction of the field. An element's sites are numbered in the structure's order.", "The listed frequencies are harmonic, at Γ and transverse, with each degenerate set given once. Stability away from Γ wasn't calculated.", "The remaining notes are on the crystal's structure and ground state.", "r²SCAN+U can choose the wrong magnetic order, or give one to a crystal that really has none.", "A U can give moments to a compound with one d electron that really has none, as it does the metal SrVO₃, and VO₂, whose ions really pair."], "caution": "The crystal's structure or ground state is in some doubt; see the notes after the results.", "values": {"static_permittivity": 23.7, "electronic_permittivity": 5.54, "ionic_permittivity": 18.1, "refractive_index": 2.35, "principal_refractive_indices": [2.335, 2.356, 2.37], "birefringence": 0.035, "reflectance_below_the_gap": 0.163, "electronic_polarisability_Å3_per_formula_unit": 9.01, "static_permittivity_tensor": [[23.1, 0, 0], [0, 24.7, 0], [0, 0, 23.2]], "electronic_permittivity_tensor": [[5.62, 0, 0], [0, 5.45, 0], [0, 0, 5.55]], "born_charges_e": [{"site": "La", "mean": 4.34, "tensor": [[4.34, 0, 0.14], [0, 4.24, 0], [0.37, 0, 4.44]]}, {"site": "Ti", "mean": 3.61, "tensor": [[3.37, 0, -0.31], [-0.02, 3.63, 0.03], [-0.26, 0.03, 3.82]]}, {"site": "O1", "mean": -2.67, "tensor": [[-2.04, 0, -0.43], [0, -3.35, 0], [-0.41, 0, -2.63]]}, {"site": "O2", "mean": -2.64, "tensor": [[-2.83, 0.2, 0.52], [0.14, -2.26, 0.11], [0.47, 0.08, -2.81]]}], "infrared_active_frequencies_cm-1": [118, 118, 155, 170, 177, 188, 237, 256, 295, 300, 304, 316, 331, 335, 341, 356, 373, 379, 412, 433, 482, 486, 514, 516, 518], "permittivity_that_each_adds": [0.55, 0.12, 3.54, 2.72, 2.54, 0.38, 0.14, 0.2, 0.25, 0.16, 0.0, 0.43, 1.31, 1.47, 1.6, 0.26, 0.3, 0.68, 0.05, 0.04, 0.04, 0.55, 0.01, 0.44, 0.35], "other_optical_frequencies_cm-1": [93, 98, 102, 125, 127, 130, 146, 170, 187, 195, 204, 236, 248, 258, 265, 271, 288, 292, 325, 336, 353, 386, 397, 403, 460, 461, 467, 496, 508, 615, 631, 667], "highest_polar_longitudinal_frequency_cm-1": 656}, "measured": ["The measured highest Raman-active phonon that isn't an LO mode is 655 cm⁻¹, at room temperature, by Raman scattering, on an arc-melted bulk sample (Iliev et al., arXiv:physics/0310097, 2003).", "A measured frequency includes anharmonicity, which a harmonic one leaves out, and a mode that the measurement doesn't see can lie higher.", "Measured: highest zone-centre phonon 655 cm⁻¹ (300 K, polarized micro-Raman).", "Measured: static permittivity 20 (in the basal plane, dielectric spectroscopy)."], "structure": {"cell": {"a": 5.639, "b": 7.962, "c": 5.62}, "sites": [["La", "4c", 0.052, 0.25, 0.492], ["Ti", "4a", 0, 0, 0], ["O", "4c", 0.4903, 0.25, 0.5851], ["O", "8d", 0.2001, 0.5425, 0.7094]], "relaxed_in": "r²SCAN+U (U = 1.4 eV on Ti)", "starting_structure": "a measured one from the Crystallography Open Database"}, "ground_state": {"method": "r²SCAN+U", "program": "dft", "energy_above_hull_meV_per_atom": 0, "magnetic_order": "antiferromagnetic"}, "notes_on_the_results": {"notes": ["Perturbation theory here doesn't take r²SCAN+U with spin, so the crystal was relaxed again in PBEsol+U, with a U of 4 eV on Ti. These results are for that crystal, and the structure that is given is the one from which it began. The new cell is 0.6% smaller, and its gap on the k-mesh is 2.04 eV.", "Of the 18.1 that the ions add to the mean permittivity, 3.54 comes from the vibration at 155 cm⁻¹ (kinetic energy 48% O, 32% La and 20% Ti), 2.72 from that at 170 cm⁻¹ (38% O, 37% La and 25% Ti) and 2.54 from that at 177 cm⁻¹ (41% La, 30% O and 29% Ti). The lowest vibration that adds 0.1 or more is at 118 cm⁻¹ (83% La and 11% Ti), and adds 0.55. The polar vibrations' mean frequency, weighted by what each adds and taken over inverse squares, is 201 cm⁻¹.", "The lowest optical vibration's kinetic energy is 96% La, and the highest one's 100% O.", "The structure's symmetry forbids piezoelectricity.", "The remaining notes are on the crystal's structure and ground state.", "The lowest calculated mixture of competing phases rests on the fitted energy of Ti, with which that metal's compounds are usually off by 0.1 eV for each of its atoms, and seldom by over 0.3. Alloys and other metal-rich compounds of Ti are left out in r²SCAN+U, and one of them might lower the mixture."]}, "run_times": {"this_property": ["PBEsol+U single point, 4 runs (20 atoms, spin-polarised): from 6 s (24 k-points, light settings) to 15 s (36 k-points) on 4 vCPUs (AMD EPYC), summing to 42 s.", "PBEsol+U single point (20 atoms, 150 k-points, spin-polarised): 14 s on 16 vCPUs (AMD EPYC).", "PBEsol+U search for the lowest filling of the orbitals, 2 runs (20 atoms, 18 k-points, spin-polarised, light settings): 6 to 27 s each on 4 vCPUs (AMD EPYC).", "PBEsol+U relaxation (20 atoms, 36 k-points, spin-polarised, 10 steps): 47 s on 16 vCPUs (AMD EPYC).", "PBEsol+U single point with band energies, 3 runs (20 atoms, 150 k-points, spin-polarised): from 12 s (bands at 10 k-points) to 26 s (bands at 38 k-points) on 16 vCPUs (AMD EPYC), summing to 57 s.", "PBEsol+U DFPT Γ-point phonons, permittivity and Born charges with their ground state (20 atoms, 72 k-points, 288-point k-mesh for the field's response in a reduced basis, spin-polarised): 36 min on 16 vCPUs (Intel Xeon).", "Together these used 10 vCPU-hours."]}}